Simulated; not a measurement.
{"film": "amorphous In–Ga–Zn oxide (In:Ga:Zn = 3:2:1)", "defect": "one H in an oxygen vacancy", "series": "Single H atoms in oxygen vacancies in amorphous In–Ga–Zn oxide (In:Ga:Zn = 3:2:1), from site to site", "method": "Plane-wave PAW DFT in our DFT code, at the one k-point (¼, ¼, ¼) and at the film's own fixed lattice. r²SCAN found the structures, with the middle of a smooth cutoff at 330 eV in the searches and then at 540 eV. HSE06, DD-PBE0 and HISS are single points at those structures, at 510 eV. DD-PBE0 has 1/ε∞ = 0.267 of exact exchange, by the film's calculated ε∞, and HISS is a double range-separated hybrid. An even number of electrons was relaxed without spin, and then tested for a lower magnetic state in r²SCAN, but in the hybrids only at saddles with a narrow gap. \"HSE06, relaxed\" is no single point, but has each structure converged again in HSE06. At each charge DFT relaxed starting structures about the site, and for a full shell that stayed there a learned potential proposed more. The lowest form at the site was taken, which needn't be the lowest in the cell. Where hops were searched, it then settled, step by step, into any lower minimum that it reaches with its electrons kept, either over less than 0.2 eV or, if that minimum is no hop away, by a way no higher than its lowest hop. Values are for the settled form unless they say otherwise. Only forms with the H on metal were searched, and a hydroxyl beside trapped electrons may lie lower. Further electrons count as the defect's if a metal within 4.2 Å of the H has a good share of them, so their trap may be a new bond beside it. Some starts at −1 moved metals or an O by 1 to 3 Å to make room for one, and how fast such a form arises is unknown. The learned potential followed up only the first round of those starts, and only where that gave a new or lower form. A formation energy has the Fermi level at the conduction edge, counts O from ½O₂ and H from ½H₂ at rest, and has Kumagai and Oba's correction for a charge's images. A level (q/q′) is the Fermi level at which those charges tie. Levels are counted from the same method's conduction edge in the perfect cell, with its atoms at rest, so a negative one is in the gap and a positive one in the band. That edge is at Γ, from a 2×2×2 mesh. Electrons that spread over more than a quarter of the atoms are the band's, and give no value. Atoms' shares and charges, lengths and harmonic wavenumbers are r²SCAN's. A free energy adds the ideal gas and three modes for each atom that comes or goes, and no other change in the film's vibrations or edges. To see whether the glass itself had relaxed, each full shell's form was undone, with any missing O put back in the best of up to 25 holes. A form one hop away wasn't, and may include such a gain. It's the end of one of the lowest few hops, and others may end lower. In, Ga and Zn count as bonded to O within 2.65, 2.35 and 2.5 Å, and to H within 2.45, 2.2 and 2.25. A bond to O is broken or made if it passes that by 0.15 Å on both sides. Coordinates are in Å from the O, the vacant site, the H or the middle of two H.", "film's_making": "The film is modelled by 8 cubic, periodic and stoichiometric cells of 174 atoms, with no surface and no hydrogen of their own. A learned potential cooled each from a melt, at 10 K/ps from 1,900 to 700 K, at no pressure. r²SCAN relaxed the cells to zero pressure, though a cube keeps a shear stress of about 1 GPa, and aged them: it put a vacancy (neutral, and +2) or a proton at each O, or a hydride beside each metal atom, relaxed, undid that and relaxed again, and kept any form that was over 0.04 eV lower with no O–O or metal–metal bond. A wider search can still find lower ones. A sputtered or ALD film isn't made so, and its structure may differ.", "known_errors": "At 34 sites r²SCAN's search was repeated with twice the effort and another seed. Of their 60 forms, 49 kept their energy within 0.05 eV. Seven came out lower, by up to 0.4 eV (about 30% of r²SCAN's gap), and four higher, by up to 0.75. Forms in five compositions were relaxed again in cells eight times as large, in r²SCAN at the lower cutoff and with no new search. Some bare vacancies then gave their electrons to the band, and fell by 0.4 to 1.5 eV (30% of r²SCAN's gap or more), so the small cell can hold forms that a film wouldn't. They were all three neutral ones whose filled level lay within 0.3 eV of the conduction edge, three of 13 from there to 0.7, and seven of nine at +1 within 0.6, but none of 13 deeper forms. With electrons kept at the defect, 39 levels moved by 0.05 eV (root mean square; 4% of that gap), and 81 formation energies by 0.06, but 20 others, in which more than five atoms move over 0.5 Å, by 0.18 (15%). At the same structures, 16 r²SCAN levels differed in VASP by 0.04 eV, and 40 formation energies by 0.07 (root mean squares; 3 and 5% of the gap). From each method's conduction edge, 29 levels lay on average 0.57 eV higher in r²SCAN than in the RPA with G₀W₀'s edge, and 0.40 higher in HSE06 (19 and 14% of G₀W₀'s gap). DD-PBE0's and HISS's differed from the RPA's by 2 and 5% of it (root mean squares), though their gaps are 17% wider. Those tests were made before starts that rearrange the film were added at −1. With about twice the starts, that form's energy then stayed within 0.05 eV at 11 of 16 sites, fell at two, by up to 0.7 eV (about half of r²SCAN's gap), and rose at three, by up to 0.5. In cells eight times as large, 20 forms with two electrons trapped beside one H were relaxed again too. Five of the nine whose filled level lay over r²SCAN's conduction edge or within 0.3 eV of it gave them to the band, but none of 11 deeper ones. With their electrons kept, their levels moved by 0.05 eV (root mean square; 3% of r²SCAN's gap). ", "lab_check": "We found no measured thermodynamic level or formation energy of this defect in an amorphous film, so those and their trends with composition are unchecked. In crystalline ZnO, r²SCAN makes H on an O site a shallow donor, as is observed. Five of hydrogen's harmonic wavenumbers in crystalline ZnO and In₂O₃ were 5.3% from measured ones in r²SCAN (root mean square, with the stretches' anharmonicity taken out), which just misses our bar of 5%. This defect's two were 8% low and 5% high. HSE06's gap of amorphous InGaZnO₄ is 21% under measured ones, and DD-PBE0's and HISS's are 8 to 9% over.", "cell": {"atoms": "In36 Ga24 Zn12 O102", "side_Å": 13.09, "film's_density_g/cm³": 6.15}, "site": "cell 6, site 108 (InGa2), an O that was chosen at random, apart from its cell's others", "that_O_in_the_perfect_film": {"its_metals_(and_how_many_O_each_has)": "Ga at 1.85 Å (4 O), Ga at 1.88 Å (4 O), In at 2.20 Å (5 O)", "Bader_charge_e": -1.32, "electron's_potential_energy_over_the_mean_at_O_eV": -0.1, "atoms_within_3.5_Å_xyz": "O 0.00 0.00 0.00; Ga 0.29 1.81 0.20; Ga 0.36 -1.05 1.52; In -0.05 -0.49 -2.14; O 1.00 -2.16 -1.46; O -1.81 0.69 -2.11; O -1.21 -0.87 2.48; O -0.41 2.32 1.80; O 2.07 2.21 0.10; O 2.04 -0.65 2.18; O -0.22 2.85 -1.27; O 1.62 0.70 -2.73; O 0.86 -2.89 1.43; Ga -3.17 0.06 -1.05; O -3.36 0.51 0.72"}, "cell's_gap_eV": {"r²SCAN": 1.32, "HSE06": 2.42, "DD-PBE0": 3.28, "HISS": 3.38, "HSE06, relaxed": 2.48}, "calculated_static_permittivity_in_the_correction": 14.0, "charges": [{"charge": "+1", "starting_structures": "28", "hydrogen_is": "H on metal", "hydrogen": [{"nearest_O_Å": 2.358, "its_metals": "Ga at 1.57 Å (3 O), Ga at 2.02 Å (4 O)", "Bader_charge_e": -0.42}], "from_the_chosen_site_Å": 0.63, "film's_change": {"furthest_move": "O by 1.18 Å", "move_over_0.5_Å": "1 O and 1 Ga", "bonds_broken": "1 Ga–O", "bonds_made": "2 Ga–O"}, "atoms_within_3.5_Å_xyz": "H 0.00 0.00 0.00; Ga 0.02 -0.97 1.24; Ga -0.40 1.91 -0.52; O -1.58 0.72 -1.59; O 0.55 -1.87 -1.77; O 1.44 2.22 -0.42; O 1.67 -0.69 2.03; O -1.59 -0.86 2.12; O -0.98 2.40 1.15; In -0.37 -0.39 -2.91; O 0.46 -2.84 1.02", "H's_wavenumbers_cm⁻¹": [1855, 708, 665], "formation_energy_eV": {"r²SCAN": 3.06, "HSE06": 3.05, "DD-PBE0": 3.44, "HISS": 3.69, "HSE06, relaxed": 3.14}, "of_which_the_images'_correction_in_r²SCAN_eV": 0.06, "to_add_for_a_free_energy_eV": {"for its O, against 0.2 bar of O₂": {"100 °C": -0.39}, "for its H, against 0.05 bar of H₂": {"100 °C": 0.31}, "note": "Those two gases can't be in equilibrium together. In H₂, water sets a far lower potential for O, which wasn't calculated."}}, {"charge": "0", "starting_structures": "11, of which 9 gave electrons to the conduction band", "hydrogen_is": "H on metal", "hydrogen": [{"nearest_O_Å": 2.595, "its_metals": "Ga at 1.56 Å (3 O), In at 2.43 Å (6 O)", "Bader_charge_e": -0.42}], "trapped_electrons": {"of_the_highest_filled_level": "Ga with 3 O has 22% (and gains 0.41 e), In with 5 O has 16% (and gains 0.25 e)", "closest_of_those_metals": "Ga–In at 3.40 Å, against 3.31 in the perfect film"}, "from_the_chosen_site_Å": 0.21, "film's_change": {"furthest_move": "O by 2.01 Å", "move_over_0.5_Å": "3 O and 1 Ga", "bonds_broken": "2 In–O", "bonds_made": "2 In–O"}, "trapped_electrons'_Kohn–Sham_level_eV": {"r²SCAN": -0.21, "HSE06": -0.7, "DD-PBE0": -1.48, "HISS": -1.23, "HSE06, relaxed": -0.76}, "formation_energy_eV": {"r²SCAN": 5.66, "HSE06": 5.64, "DD-PBE0": 5.68, "HISS": 6.1, "HSE06, relaxed": 5.65}}, {"charge": "−1", "starting_structures": "111, of which 63 gave electrons to the conduction band, 4 trapped their charge elsewhere in the film and 2 went to another place or bonding", "hydrogen_is": "H on metal", "hydrogen": [{"nearest_O_Å": 2.404, "its_metals": "Ga at 1.56 Å (3 O)", "Bader_charge_e": -0.43}], "trapped_electrons": {"of_the_highest_filled_level": "In with 4 O has 17% (and gains 0.49 e), In with 5 O has 16% (and gains 0.47 e)", "closest_of_those_metals": "In–In at 2.87 Å, against 3.29 in the perfect film"}, "from_the_chosen_site_Å": 0.61, "film's_change": {"furthest_move": "O by 1.22 Å", "move_over_0.5_Å": "4 O and 1 Ga", "bonds_broken": "1 In–O, 1 Ga–O and 1 Zn–O", "bonds_made": "1 In–O, 2 Ga–O and 1 Zn–O"}, "atoms_within_3.5_Å_xyz": "H 0.00 0.00 0.00; Ga 0.04 -0.87 1.29; Ga -0.32 2.27 -0.45; O -1.50 1.19 -1.46; In -0.53 -0.37 -2.52; O 0.71 -1.83 -1.75; O 1.66 -0.53 2.13; O -1.57 -0.76 2.18; O 1.52 2.35 -0.27; O 0.55 -2.71 1.10; O -0.92 2.63 1.24; O -2.47 -1.23 -1.65; O 1.07 0.93 -3.01; Zn -0.17 -3.29 -0.80; Ga -3.18 0.47 -1.30", "H's_wavenumbers_cm⁻¹": [1940, 666, 624], "trapped_electrons'_Kohn–Sham_level_eV": {"r²SCAN": 0.06, "HSE06": -0.39, "DD-PBE0": -1.13, "HISS": -0.76, "HSE06, relaxed": -0.66}, "formation_energy_eV": {"r²SCAN": 4.61, "HSE06": 4.22, "DD-PBE0": 3.91, "HISS": 4.38, "HSE06, relaxed": 4.16}, "of_which_the_images'_correction_in_r²SCAN_eV": 0.08, "to_add_for_a_free_energy_eV": {"for its O, against 0.2 bar of O₂": {"100 °C": -0.39}, "for its H, against 0.05 bar of H₂": {"100 °C": 0.31}, "note": "Those two gases can't be in equilibrium together. In H₂, water sets a far lower potential for O, which wasn't calculated."}}], "level_(+1/−1)_from_the_conduction_edge_eV": {"r²SCAN": 0.78, "HSE06": 0.58, "DD-PBE0": 0.24, "HISS": 0.34, "HSE06, relaxed": 0.51}, "stable_charge_at_the_conduction_edge,_before_any_hop": {"r²SCAN": "+1", "HSE06": "+1", "DD-PBE0": "+1", "HISS": "+1", "HSE06, relaxed": "+1"}, "those_methods_agree_on_it": true, "formation_energy_of_this_site's_vacancy_with_no_H,_before_any_settling_elsewhere,_by_charge_eV": {"+2": {"r²SCAN": 2.99, "HSE06": 3.24, "DD-PBE0": 4.03, "HISS": 4.49, "HSE06, relaxed": 3.36}, "0": {"r²SCAN": 4.12, "HSE06": 4.0, "DD-PBE0": 4.04, "HISS": 4.45, "HSE06, relaxed": 4.0}}, "energy_of_filling_it_from_H₂,_for_each_H,_with_electrons_at_the_conduction_edge_eV": {"from charge 0 to +1": {"r²SCAN": -1.06, "HSE06": -0.94, "DD-PBE0": -0.6, "HISS": -0.75, "HSE06, relaxed": -0.86}, "from charge +2 to +1": {"r²SCAN": 0.07, "HSE06": -0.19, "DD-PBE0": -0.59, "HISS": -0.8, "HSE06, relaxed": -0.22}}, "notes": ["At charge 0, in r²SCAN, the highest filled level lies over the conduction edge or within 0.6 eV of it, so in a larger cell the band may take its electrons.", "At charge 0, the form given is a separate and much higher structure, and not the lowest charge's form with one electron fewer, so no level is taken from it.", "At charge −1, in r²SCAN, the highest filled level lies over the conduction edge or within 0.3 eV of it, so in a larger cell the band may take its electrons."], "note_on_the_runs": "A run of rough relaxations has up to four, with the time of all and the steps of the longest.", "run_times": ["rough r²SCAN relaxations of a search, in our DFT code, 12 runs (174 atoms): 59 to 389 s each on 8 vCPUs (AMD EPYC).", "relaxations with a learned potential, and not DFT, 2 runs (174 atoms): 7 to 8 s each on one shared H100.", "rough r²SCAN relaxations of a search, in our DFT code, 65 runs (174 atoms): 120 to 3,303 s each on 4 vCPUs (AMD EPYC, AMD EPYC 9755, Intel Xeon).", "r²SCAN relaxation and single point, in our DFT code, 5 runs (174 atoms): 165 to 566 s each on 8 vCPUs (AMD EPYC, AMD EPYC 9755, Intel Xeon).", "single points in HSE06, DD-PBE0, HISS, with the search for lower states, in our DFT code, 4 runs (174 atoms): 46 to 176 s each on one H100.", "HSE06 relaxation and single point, in our DFT code, 4 runs (174 atoms): 24 to 111 s each on one H100.", "r²SCAN force constants by finite differences, in our DFT code, 3 runs (174 atoms): 190 to 464 s each on 8 vCPUs (AMD EPYC, AMD EPYC 9755, Intel Xeon).", "the molecule O₂ in each method, in our DFT code (2 atoms): 291 s on 8 vCPUs (AMD EPYC).", "the molecule H₂ in each method, in our DFT code (2 atoms): 179 s on 8 vCPUs (AMD EPYC).", "single points in HSE06, DD-PBE0, HISS, with the search for lower states, in our DFT code (174 atoms): 38 s on one H200.", "HSE06 relaxation and single point, in our DFT code (174 atoms): 22 s on one H200.", "single points in r²SCAN, HSE06, DD-PBE0, HISS, with the search for lower states, in our DFT code (174 atoms): 124 s on one H200.", "single points in HSE06, with the search for lower states, in our DFT code (174 atoms): 36 s on one H200."]}